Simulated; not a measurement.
{"subject": "Diffusion of one Zr adatom on Ti(0001)", "series": ["Adatoms on Ti(0001), in which the adatom changes", "Zr adatoms on metals' close-packed faces, in which the substrate's metal changes"], "substrate": "The cell has Ti₆₄ and one adatom, in 11.60 × 11.60 Å at 60°, and is 22.2 Å high. It was cut from the hcp crystal (a = 2.901 Å in PBEsol, and r²SCAN+rVV10's c/a of 1.580), with close-packed rows along x, and its lowest 32 atoms are held. In PBEsol the slab's moments of over 0.3 μB are all parallel. The clean slab was relaxed in each semilocal method, also from one random shake, which found nothing lower by over 0.02 eV. No other reconstruction was tried, whatever the real face does.", "method": {"PBEsol": "Plane-wave PAW in the DFT code, with a cutoff of 420 eV (the middle of a smooth one), 3 × 3 k-points centred on Γ, Gaussian smearing of 0.15 eV extrapolated to zero, and a dipole correction. Spin is collinear, with a free moment. Each site and saddle is converged to 0.03 eV/Å on DFT's own forces, and each saddle's DFT curvature along its path is negative or nearly zero, unless a doubt says otherwise. Forces had an SCF tolerance of 1e-6 eV an atom, which is looser than the default. Each energy had the default, and the program's search for lower electronic states. In a magnetic slab that search keeps the order of the slab's moments.", "r²SCAN+rVV10": "Converged in the same way at its own lattice constant (+0.9%), with a cutoff of 450 eV. Its points began at PBEsol's, and it had no search of its own for other sites or paths.", "RPBE": "Converged in the same way at its own lattice constant (+2.3%), with a cutoff of 420 eV. Its points began at PBEsol's, and it had no search of its own for other sites or paths.", "search": "The learned potential PET-MAD-S v1.6.0, corrected to this case's 30 PBEsol points, proposed the structures. From 6 unlike places it found 1 site and traced 2 paths between sites, and 5 exchanges with one surface atom, of which DFT followed the lowest if it came within about 0.6 eV of the hops. Every energy here is DFT's, but which sites a saddle joins, and the stability of each point in other directions, rest on that corrected potential. An exchange that DFT didn't follow can still end far below the adatom's lowest site.", "left_out": "The energies have no zero-point or thermal part, and no spin–orbit coupling. The cell is neutral, and the surface has no defects but those named."}, "known_errors": ["Against 87 measured barriers on flat faces, mostly of metals, r²SCAN+rVV10's median error is 26% (0.08 eV), more often too high than too low, which misses our mark of 20%. Between cases that share an adatom or a substrate and differ by over 0.1 eV, it has the right order in 169 of 186 pairs, with a mean error of 47% of the mean difference. The measurements have errors too, and those of different laboratories sometimes differ severalfold. On the 67 that all three have, the median errors are 25% in r²SCAN+rVV10, 26% in PBEsol and 19% in RPBE.", "Against 26 measured adsorption energies of metal atoms, nearly all on metals, r²SCAN+rVV10's median error is 26% (0.53 eV; always guessing the measured median gives 15%), and it binds too strongly in 21. That misses our mark of 10%.", "A harder search from other starts, begun on another potential, was made for 24 random cases of this sort. It changed none of 31 barriers by over 0.03 eV, and 2 more had a value in only one of the searches. Rearranged structures are only met by chance, and it met one over 0.1 eV below the usual search's lowest in 1 of those cases. In one its lowest site was 1.6 eV (20%) higher.", "In 15 random cases on flat metals, two more layers with a finer k-mesh and more vacuum changed barriers by a mean of 0.01 eV (2% of their mean size) and at most 0.03 eV, and adsorption energies by a mean of 0.04 eV (1% or less of their mean size) and at most 0.14 eV. In 1 case the larger cell gave no barrier. In one more the two cells' lowest sites were unlike structures, 2.8 eV apart.", "In 11 random cases on flat metals, a wider cell changed barriers by a mean of 0.01 eV (3% of their mean size) and at most 0.07 eV, and adsorption energies by a mean of 0.04 eV (1% of their mean size) and at most 0.11 eV. In one more the two cells' lowest sites were unlike structures, 1.1 eV apart."], "meanings": "An adsorption energy is from the clean slab and the free atom, and is negative where the atom binds. A barrier for hopping is the highest saddle on the lowest route that was found from the adatom's lowest site to a copy of it, less that site's energy. A structure counts as rearranged, and not as a site, if an atom of the slab has left its place, or if the adatom lies over 2 Å below where it would touch the slab from above (by covalent radii).", "doubts": ["Some of these results are doubtful; see the notes after them."], "energies_eV": {"barrier for hopping, in the easiest direction": {"PBEsol": 0.088, "r²SCAN+rVV10": 0.138, "RPBE": 0.085}, "adsorption energy": {"PBEsol": -6.108, "r²SCAN+rVV10": -5.136, "RPBE": -4.985}}, "agreement_between_methods": ["The barrier for hopping spans 0.053 eV among these 3 methods, or 51% of their mean size.", "The adsorption energy spans 1.123 eV among these 3 methods, or 21% of their mean size.", "They agree on the sign of each energy that more than one of them gives."], "rates_per_second": {"about": "At 25, 100, 250 and 400 °C, for crossing one copy of that saddle from the site that its barrier counts from, by transition-state theory with no tunnelling or recrossing. Every method takes PBEsol's prefactors, which treat the adatom alone, on a held slab, as a quantum harmonic oscillator. The prefactors haven't been checked against measurements, and an error of 0.1 eV in a barrier changes a rate 49-fold at 25 °C and 5.6-fold at 400 °C.", "hopping, in the easiest direction": {"prefactor": "7.1e11, 7.1e11, 7.1e11, 7.1e11 (from vibrations of 1.1, 1.1 and 4.9 THz at the site, and 1.7 and 5.0 THz across the saddle)", "note": "The barrier is under 3 kT from 100 °C in PBEsol and RPBE, and from 400 °C in r²SCAN+rVV10. The motion is then no longer by separate hops, and the rate is only a scale.", "PBEsol": "2.3e10, 4.6e10, 1.0e11, 1.6e11", "r²SCAN+rVV10": "3.3e9, 9.7e9, 3.3e10, 6.6e10", "RPBE": "2.6e10, 5.0e10, 1.1e11, 1.6e11", "fastest_over_slowest": "7.9, 5.2, 3.2, 2.5"}}, "routes_in_PBEsol": {"barrier for hopping, in the easiest direction": "Routes of this height span the whole plane. On the corrected potential one of them has 1 move, of 2.9 Å, and advances by (1.4, 2.5) Å."}, "sites_and_saddles_in_PBEsol": {"lowest site": {"place": "0.2 Å from the site atop an atom", "nearest_neighbours_A": "1 Ti at 2.35", "height_over_the_clean_slab's_outermost_atom_A": 1.87, "most_displaced_atom_of_the_slab": "Ti, by 0.47 Å", "adatom's_Hirshfeld_moment_muB_along_the_top_layer's": 0.26, "change_in_the_work_function_eV": -0.5, "atoms_around_the_adatom_A": "Zr 0.00 0.00 0.00; Ti 0.05 -0.24 -2.34; Ti -1.35 2.17 -1.80; Ti 1.44 2.17 -1.80; Ti -2.72 -0.19 -1.78; Ti 2.81 -0.19 -1.77; Ti -1.33 -2.66 -1.77; Ti 1.43 -2.67 -1.77"}, "saddle of the hop": {"energy_over_the_lowest_site_eV": 0.088, "place": "0.3 Å from a bridge", "nearest_neighbours_A": "2 Ti at 2.64, 1 Ti at 2.92", "height_over_the_clean_slab's_outermost_atom_A": 1.98, "most_displaced_atom_of_the_slab": "Ti, by 0.22 Å", "adatom's_Hirshfeld_moment_muB_along_the_top_layer's": 0.15, "change_in_the_work_function_eV": -0.53, "adatom's_rough_share_of_the_motion_along_the_path": 0.79, "atoms_around_the_adatom_A": "Zr 0.00 0.00 0.00; Ti -1.43 0.30 -2.20; Ti 1.43 0.30 -2.20; Ti 0.00 -2.11 -2.02; Ti 0.00 2.63 -1.88; Ti 2.78 -2.13 -1.84; Ti -2.78 -2.13 -1.84"}}, "clean_surface": {"work_function_eV": {"PBEsol": 4.47, "r²SCAN+rVV10": 4.04, "RPBE": 4.0}, "top_layer's_d_band_centre_from_the_Fermi_level_eV": {"PBEsol": {"Ti": 1.05}}, "largest_Hirshfeld_moment_of_an_atom_muB": {"PBEsol": 0.77, "r²SCAN+rVV10": 1.68, "RPBE": 1.19}}, "free_atom": {"moment_muB": {"PBEsol": 4.0, "r²SCAN+rVV10": 4.0, "RPBE": 2.0}, "note": "Each is that method's lowest state, while the real atom has 2 unpaired electrons (by ASE's table)."}, "notes_on_the_results": {"doubts": ["For the lowest site, saddle of the hop and clean slab, the program warned in PBEsol that it couldn't confirm the electronic state as the lowest."]}, "run_times": ["r²SCAN+rVV10 relaxation of a bulk metal in the DFT code (2 atoms): 12 s on 8 vCPUs (AMD EPYC).", "r²SCAN+rVV10 relaxation of a clean slab (64 atoms): 1,138 s on 16 vCPUs (AMD EPYC).", "PBEsol relaxation of a bulk metal in the DFT code (2 atoms): 9 s on 8 vCPUs (AMD EPYC).", "PBEsol relaxation of a clean slab, 2 runs (64 atoms): 132 to 874 s each on 16 vCPUs (AMD EPYC).", "search for sites and paths on the learned potential PET-MAD-S v1.6.0 (65 atoms): 410 s on 8 vCPUs (AMD EPYC).", "PBEsol single points that steer the search in the DFT code, 3 runs (65 atoms): 481 to 844 s each on 16 vCPUs (AMD EPYC, Intel Xeon).", "search for sites and paths on the learned potential PET-MAD-S v1.6.0, corrected to the DFT points so far, 4 runs (65 atoms): 92 to 740 s each on 8 vCPUs (AMD EPYC, Intel Xeon).", "PBEsol points that settle a minimum, and its search for lower states, in the DFT code (65 atoms): 1,954 s on 16 vCPUs (AMD EPYC).", "PBEsol points that settle a saddle, and its search for lower states, in the DFT code, 5 runs (65 atoms): 606 to 4,024 s each on 16 vCPUs (AMD EPYC, Intel Xeon).", "PBEsol single point of a clean slab, with the search for lower states, in the DFT code (64 atoms): 888 s on 16 vCPUs (AMD EPYC).", "PBEsol states of a free atom in the DFT code (1 atoms): 100 s on 8 vCPUs (AMD EPYC).", "PBEsol single points for the adatom's vibrations in the DFT code, 2 runs (65 atoms): 678 to 793 s each on 16 vCPUs (AMD EPYC, AMD EPYC 9755).", "r²SCAN+rVV10 single point of a clean slab, with the search for lower states, in the DFT code (64 atoms): 332 s on 16 vCPUs (AMD EPYC).", "r²SCAN+rVV10 states of a free atom in the DFT code (1 atoms): 291 s on 8 vCPUs (AMD EPYC).", "r²SCAN+rVV10 points that settle a minimum, and its search for lower states, in the DFT code (65 atoms): 1,827 s on 16 vCPUs (AMD EPYC).", "r²SCAN+rVV10 points that settle a saddle, and its search for lower states, in the DFT code (65 atoms): 1,659 s on 16 vCPUs (AMD EPYC).", "RPBE relaxation of a bulk metal in the DFT code (2 atoms): 9 s on 8 vCPUs (AMD EPYC).", "RPBE relaxation of a clean slab, 2 runs (64 atoms): 93 to 278 s each on 16 vCPUs (AMD EPYC).", "RPBE single point of a clean slab, with the search for lower states, in the DFT code (64 atoms): 273 s on 16 vCPUs (AMD EPYC).", "RPBE states of a free atom in the DFT code (1 atoms): 22 s on 8 vCPUs (AMD EPYC).", "RPBE points that settle a minimum, and its search for lower states, in the DFT code (65 atoms): 547 s on 16 vCPUs (AMD EPYC).", "RPBE points that settle a saddle, and its search for lower states, in the DFT code (65 atoms): 1,855 s on 16 vCPUs (Intel Xeon)."]}